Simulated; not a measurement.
{"subject": "AlAs with Te on 6.25% of the As sites (1.4×10²¹ cm⁻³)", "series": ["Dopants on 6.25% of the As sites of AlAs (1.4×10²¹ cm⁻³)", "Te on As in AlAs"], "host": {"name": "AlAs", "space_group": "F-43m", "conventional_vectors_ang": {"a": [5.679, 0.0, 0.0], "b": [0.0, 0.0, 5.679], "c": [0.0, -5.679, 0.0]}, "about": "Its lattice was relaxed beforehand in our DFT code, with r²SCAN.", "conduction_edge_at": "X", "valence_edge_at": "Γ"}, "cell": {"about": "One neutral dopant in a periodic cell with the undoped lattice, so the dopants form an ordered array, all of them substitutional, with no pairs, clusters or compensating defects. It doesn't show whether so much can be dissolved, or how much of it would be active in a real sample. In particular, one neutral dopant can't form a negative DX centre by taking another's electron.", "formula": "Al16As15Te", "nearest_dopants_apart_ang": 9.8, "vectors_ang": [[-5.679, 5.679, 5.679], [5.679, -5.679, 5.679], [5.679, 5.679, -5.679]]}, "structure": {"method": "r²SCAN in VASP 6.6.1 (our patched build), on a k-mesh of 3×3×3, through Γ, with our own optimiser. PBEsol first relaxed 6 starts with no symmetry in a cell of 64 atoms: the dopant on its site, with its neighbours moved out or in, with a bond broken in either of two ways, and shaken. r²SCAN then relaxed the lowest few there, each with the symmetry that it nearly had, and the best once more with no symmetry and a bond stretched. The lowest, and up to three others that might be lower at this concentration, were then relaxed in this cell. A form with less symmetry is taken only if it's lower by about 0.03 eV. In r²SCAN, a dopant whose valence differs from the replaced atom's began with a moment, and unless one is given lost it, or was lower without it. A hybrid's own relaxation, which wasn't run, might trap a carrier that this leaves free. On a k-mesh of 6×6×6, shifted off Γ, the best form's forces were large, so it was relaxed again there.", "site": "As site, beside 4 Al", "point_group": "-43m", "keeps_the_site's_symmetry": true, "dopant's_move_ang": 0.0, "bonds_ang": ["Al 2.692", "Al 2.692", "Al 2.692", "Al 2.692"], "the_replaced_atom's_bonds_ang": ["Al 2.459", "Al 2.459", "Al 2.459", "Al 2.459"], "atoms_near_the_dopant_ang": ["Te 0.000 0.000 0.000", "Al -1.554 1.554 1.554", "Al -1.554 -1.554 -1.554", "Al 1.554 1.554 -1.554", "Al 1.554 -1.554 1.554", "As -0.018 -2.861 2.861", "As -0.018 2.861 -2.861", "As -2.861 -0.018 2.861", "As 2.861 2.861 0.018", "As 2.861 0.018 2.861", "As -2.861 2.861 -0.018", "As 0.018 2.861 2.861", "As 0.018 -2.861 -2.861", "As 2.861 -0.018 -2.861", "As 2.861 -2.861 -0.018", "As -2.861 0.018 -2.861", "As -2.861 -2.861 0.018"]}, "lattice_strain": {"method": "r²SCAN in VASP 6.6.1 (our patched build): the doped cell's stress, less the undoped cell's and corrected for the plane waves' cutoff and the forces left on its atoms, over the host's stiffness. This is the strain that would free the cell, to first order, averaged over the dopant's orientations. It includes the free carriers' own effect. The bands below are at the undoped lattice, and the gap's further change is the undoped host's under this strain, in r²SCAN.", "known_error": "Against measured lattices, for 17 dopants in Si, Ge, diamond, GaAs, GaSb and two oxides, the median error in the strain over the dopants' density was 0.25 Å³, or 9%, with every sign right, which passed our check. In those oxides, Nb's in SrTiO₃ was 1% too large, and Sn's in In₂O₃ 37% too small. It has no layered host.", "mean_linear_strain_percent": 0.414, "linear_strain_over_the_dopants'_density_ang3": 3.03, "gap's_further_change_eV": 0.019}, "bands": {"method": "Each method is a self-consistent run in VASP 6.6.1 (our patched build) on the structure above, with a Gaussian smearing of 0.08 eV and no spin–orbit coupling. Our own script unfolds its orbitals by projecting them on the host's Bloch states. A doped cell's band edge is where most of the weight of the host's edge state has gone, so the dopant's own states may lie in the gap beyond it. Where the dopant splits degenerate states, an edge or valley is the mean of those that fold onto one k-point of the cell. Changes are from the same cell with no dopant, and an edge's own shift is against the mean potential at the cores of the host's atoms beyond the dopant's neighbours. A share on an atom is that of the weight within all the atoms' spheres. Carriers count as free where over half of their orbital (or 35%, if that gives a whole number of them) lies on the host's few states nearest the edge, or nearly all on its nearest dozen, and the edge itself holds some. Two filled orbitals that share one such state evenly count as one. The plane waves reach 330 eV, with the PAW files Al_GW, As_GW and Te_GW. The undoped host's Fermi surface for that many carriers comes from fine k-meshes of its primitive cell, in the same method, at 0 K, and gives the rigid bands' values. The unfolded band's shift and slope at 2 pairs of k-points then give the values with the dopant, and those with the same carriers in a uniform background in its place. Those points lie away from the array's Bragg planes, on HSE06's surface for the nearest of 0.5, 1, 2 or 3 carriers in the cell. An ordered array also slows an orbital just by mixing in the host's states that it folds nearby, as a random alloy wouldn't. So the slope is divided by that which the same mixture of up to 14 of the nearest would have in the rigid bands. The Fermi level and the edges keep the array's repulsion between those states, except among nearly level ones, whose mean is taken. The optical mass is ne²/ε₀ωp², with ωp unscreened, so a measured plasma edge lies lower by about √ε∞. It has no enhancement by phonons. None of these functionals has the carriers' dynamical screening, which narrows a real doped crystal's gap, and only the hybrid has part of their exchange. The array folds host states near the conduction edge onto each other, and the dopant's self-consistent potential mixes them. The scattering potential is the root-mean-square matrix element between those that first become nearly level, about 0.00 eV from the edge and 1.11 Å⁻¹ apart, times the cell's volume. Where a second band is nearly level at the same wavevector, the mean includes the element with it too, which may be zero by symmetry. In the Born approximation the rate of scattering between them goes as its square. It isn't a mobility, and says nothing of scattering between other states. It's left out where the dopant mixes them strongly with further levels.", "known_error": "The masses missed our check against measured plasma energies: for 10 pairs of host and dopant, HSE06's median error was 32%, and the meta-GGAs' 19 to 34%. In HSE06, Mo in In₂O₃ got no mass, and counts as a miss. P in Ge was within 1%, Sn in In₂O₃ about 10% too light, C in GaAs 45% too heavy, and Nb in SrTiO₃ 65% too light. Two labs' masses for Al in ZnO themselves differ by a factor of 1.8. The rise of the absorption edge, or of the Fermi level over the valence edge, missed our check: for 10 donors in oxides and GaN, HSE06's was always above the measured one, by a median of 0.24 eV, or 82%, and the meta-GGAs' by 0.23 to 0.29 eV. It had the right order in 39 of the 41 pairs of one lab's samples that differ by over 0.05 eV. The gap's narrowing by carriers missed our check: for Si in β-Ga₂O₃ and Zn in GaAs, HSE06 gave only about 12% of that inferred from measurements, and the meta-GGAs about 5%. In our tests on F in ZnO and Al in Si, a cutoff of 620 eV with finer grids moved the meta-GGAs' change of gap, Fermi level and mass by at most 1%. For Al in 54 atoms of Si, a finer k-mesh moved HSE06's by 3%, 1% and under 1%. The array's shape matters. For 147 dopants in two shapes of cell, scaled to one concentration, r²SCAN's change of gap differed by a median of 0.012 eV (28% of it), and for one in ten by over 0.04 eV, or more than its own size. Between two shapes of cell, for 120 donors and acceptors in r²SCAN, the dopant's effect on the Fermi level differed by a median of 0.006 eV (2% of its depth), and for one in ten by over 0.04 eV (9%). Its effect on the mass differed by under 4% of the mass for nine in ten.", "HSE06, a screened hybrid": {"k_mesh": "2×2×2, shifted off Γ", "spin": "It was run without spin.", "outcome": "Each dopant gives 1 free electron to the host's conduction band, or 1.4×10²¹ cm⁻³.", "undoped_gap_eV": 2.085, "gap_change_eV": -0.037, "conduction_edge": {"shift_eV": -0.131, "weight_kept_percent": 99, "on_the_dopant_percent": 4.2, "split_between": [{"shift_eV": -0.367, "weight_percent": 33}, {"shift_eV": -0.015, "weight_percent": 67}]}, "valence_edge": {"shift_eV": -0.093, "weight_kept_percent": 100, "on_the_dopant_percent": 6.1}, "free_electrons": {"with_the_dopant": {"fermi_level_above_the_conduction_edge_eV": 0.488, "fermi_level_above_the_valence_edge_eV": 2.536, "optical_mass_in_electron_masses": 0.413, "unscreened_plasma_energy_eV": 2.13}, "undoped_in_a_uniform_background": {"gap_change_eV": -0.069, "fermi_level_above_the_conduction_edge_eV": 0.514, "optical_mass_in_electron_masses": 0.416, "unscreened_plasma_energy_eV": 2.13}, "undoped_with_rigid_bands": {"fermi_level_above_the_conduction_edge_eV": 0.499, "optical_mass_in_electron_masses": 0.426, "unscreened_plasma_energy_eV": 2.1, "states_at_the_fermi_level_per_eV_cm3": 5e+21}}, "band_at_the_fermi_surface": {"slope_over_the_undoped_band's": 1.03, "at_each_pair_of_k_points": [1.03, 1.03], "with_only_the_seven_nearest_put_down_to_the_array": 1.03, "with_the_array's_own_slowing": 1.04, "weight_kept_percent": 96, "on_the_dopant_percent": 4.8, "mostly_in_its_shell": "d", "on_the_replaced_atom_when_undoped_percent": 2.2}, "scattering_potential_for_electrons_eV_ang3": 86.0}, "r²SCAN, a meta-GGA": {"k_mesh": "6×6×6, shifted off Γ", "spin": "It was run without spin.", "outcome": "Each dopant gives 1 free electron to the host's conduction band, or 1.4×10²¹ cm⁻³.", "undoped_gap_eV": 1.807, "gap_change_eV": 0.007, "conduction_edge": {"shift_eV": -0.086, "weight_kept_percent": 99, "on_the_dopant_percent": 4.3, "split_between": [{"shift_eV": -0.287, "weight_percent": 33}, {"shift_eV": 0.013, "weight_percent": 67}]}, "valence_edge": {"shift_eV": -0.093, "weight_kept_percent": 100, "on_the_dopant_percent": 5.9}, "free_electrons": {"with_the_dopant": {"fermi_level_above_the_conduction_edge_eV": 0.469, "fermi_level_above_the_valence_edge_eV": 2.283, "optical_mass_in_electron_masses": 0.436, "unscreened_plasma_energy_eV": 2.08}, "undoped_in_a_uniform_background": {"gap_change_eV": -0.02, "fermi_level_above_the_conduction_edge_eV": 0.49, "optical_mass_in_electron_masses": 0.436, "unscreened_plasma_energy_eV": 2.08}, "undoped_with_rigid_bands": {"fermi_level_above_the_conduction_edge_eV": 0.485, "optical_mass_in_electron_masses": 0.439, "unscreened_plasma_energy_eV": 2.07, "states_at_the_fermi_level_per_eV_cm3": 5.2e+21}, "rigid_bands'_change_with_spin_orbit_coupling": {"fermi_level's_depth_eV": 0.0, "optical_mass_percent": 0}}, "band_at_the_fermi_surface": {"slope_over_the_undoped_band's": 1.01, "at_each_pair_of_k_points": [1.0, 1.01], "with_only_the_seven_nearest_put_down_to_the_array": 1.01, "with_the_array's_own_slowing": 1.01, "weight_kept_percent": 97, "on_the_dopant_percent": 4.8, "mostly_in_its_shell": "d", "on_the_replaced_atom_when_undoped_percent": 2.2}, "scattering_potential_for_electrons_eV_ang3": 73.0}, "TASK, a meta-GGA made for band gaps": {"k_mesh": "6×6×6, shifted off Γ", "spin": "It was run without spin.", "outcome": "Each dopant gives 1 free electron to the host's conduction band, or 1.4×10²¹ cm⁻³.", "undoped_gap_eV": 2.451, "gap_change_eV": -0.063, "conduction_edge": {"shift_eV": -0.161, "weight_kept_percent": 99, "on_the_dopant_percent": 4.6, "split_between": [{"shift_eV": -0.425, "weight_percent": 33}, {"shift_eV": -0.03, "weight_percent": 66}]}, "valence_edge": {"shift_eV": -0.098, "weight_kept_percent": 100, "on_the_dopant_percent": 5.7}, "free_electrons": {"with_the_dopant": {"fermi_level_above_the_conduction_edge_eV": 0.506, "fermi_level_above_the_valence_edge_eV": 2.894, "optical_mass_in_electron_masses": 0.404, "unscreened_plasma_energy_eV": 2.16}, "undoped_in_a_uniform_background": {"gap_change_eV": -0.101, "fermi_level_above_the_conduction_edge_eV": 0.542, "optical_mass_in_electron_masses": 0.407, "unscreened_plasma_energy_eV": 2.15}, "undoped_with_rigid_bands": {"fermi_level_above_the_conduction_edge_eV": 0.521, "optical_mass_in_electron_masses": 0.42, "unscreened_plasma_energy_eV": 2.12, "states_at_the_fermi_level_per_eV_cm3": 4.7e+21}}, "band_at_the_fermi_surface": {"slope_over_the_undoped_band's": 1.04, "at_each_pair_of_k_points": [1.04, 1.04], "with_only_the_seven_nearest_put_down_to_the_array": 1.04, "with_the_array's_own_slowing": 1.06, "weight_kept_percent": 94, "on_the_dopant_percent": 5.1, "mostly_in_its_shell": "d", "on_the_replaced_atom_when_undoped_percent": 2.4}, "scattering_potential_for_electrons_eV_ang3": 96.0}, "LAK, a meta-GGA made for gaps and bonding": {"k_mesh": "6×6×6, shifted off Γ", "spin": "It was run without spin.", "outcome": "Each dopant gives 1 free electron to the host's conduction band, or 1.4×10²¹ cm⁻³.", "undoped_gap_eV": 2.167, "gap_change_eV": 0.006, "conduction_edge": {"shift_eV": -0.086, "weight_kept_percent": 99, "on_the_dopant_percent": 4.6, "split_between": [{"shift_eV": -0.286, "weight_percent": 33}, {"shift_eV": 0.012, "weight_percent": 67}]}, "valence_edge": {"shift_eV": -0.092, "weight_kept_percent": 100, "on_the_dopant_percent": 5.9}, "free_electrons": {"with_the_dopant": {"fermi_level_above_the_conduction_edge_eV": 0.424, "fermi_level_above_the_valence_edge_eV": 2.597, "optical_mass_in_electron_masses": 0.457, "unscreened_plasma_energy_eV": 2.03}, "undoped_in_a_uniform_background": {"gap_change_eV": -0.01, "fermi_level_above_the_conduction_edge_eV": 0.446, "optical_mass_in_electron_masses": 0.46, "unscreened_plasma_energy_eV": 2.02}, "undoped_with_rigid_bands": {"fermi_level_above_the_conduction_edge_eV": 0.445, "optical_mass_in_electron_masses": 0.46, "unscreened_plasma_energy_eV": 2.02, "states_at_the_fermi_level_per_eV_cm3": 5.6e+21}}, "band_at_the_fermi_surface": {"slope_over_the_undoped_band's": 1.01, "at_each_pair_of_k_points": [1.0, 1.01], "with_only_the_seven_nearest_put_down_to_the_array": 1.0, "with_the_array's_own_slowing": 1.01, "weight_kept_percent": 97, "on_the_dopant_percent": 5.4, "mostly_in_its_shell": "d", "on_the_replaced_atom_when_undoped_percent": 2.2}, "scattering_potential_for_electrons_eV_ang3": 73.0}, "agreement": "The methods agree on the number of free carriers. At the undoped lattice the gap narrows in HSE06 and TASK, and changes by no more than 0.01 eV in r²SCAN and LAK. Against the rigid bands', the optical mass changes by no more than 8% in HSE06, r²SCAN, TASK and LAK."}, "run_times": ["PBEsol relaxation of a doped cell in VASP, 6 runs (64 atoms): 178 to 280 s each on 8 vCPUs (AMD EPYC, Intel Xeon).", "r²SCAN relaxation of a doped cell in VASP, 2 runs (32 to 64 atoms): 200 to 414 s each on 16 vCPUs (AMD EPYC, Intel Xeon).", "r²SCAN relaxation of a doped cell in VASP (64 atoms): 1,116 s on 32 vCPUs (Intel Xeon).", "r²SCAN relaxation of a doped cell in VASP (32 atoms): 364 s on 8 vCPUs (AMD EPYC).", "r²SCAN bands of the doped cell in VASP, 2 runs (32 atoms): 311 to 376 s each on 8 vCPUs (AMD EPYC, Intel Xeon).", "r²SCAN stress of the doped cell in VASP, 2 runs (32 atoms): 356 to 373 s each on 8 vCPUs (AMD EPYC, Intel Xeon).", "r²SCAN stress of the undoped cell in VASP (32 atoms): 411 s on 8 vCPUs (AMD EPYC).", "r²SCAN bands of the undoped cell in VASP (32 atoms): 447 s on 8 vCPUs (Intel Xeon).", "r²SCAN bands of the undoped cell with carriers in a uniform background in VASP (32 atoms): 426 s on 8 vCPUs (Intel Xeon).", "TASK bands of the doped cell in VASP (32 atoms): 362 s on 8 vCPUs (Intel Xeon).", "TASK bands of the undoped cell in VASP (32 atoms): 368 s on 8 vCPUs (AMD EPYC).", "TASK bands of the undoped cell with carriers in a uniform background in VASP (32 atoms): 376 s on 8 vCPUs (AMD EPYC).", "LAK bands of the doped cell in VASP (32 atoms): 390 s on 8 vCPUs (Intel Xeon).", "LAK bands of the undoped cell in VASP (32 atoms): 404 s on 8 vCPUs (AMD EPYC).", "LAK bands of the undoped cell with carriers in a uniform background in VASP (32 atoms): 463 s on 8 vCPUs (Intel Xeon).", "HSE06 bands of the doped cell in VASP (32 atoms): 482 s on 16 vCPUs (Intel Xeon).", "HSE06 bands of the undoped cell in VASP (32 atoms): 469 s on 16 vCPUs (Intel Xeon).", "HSE06 bands of the undoped cell with carriers in a uniform background in VASP (32 atoms): 310 s on 16 vCPUs (Intel Xeon)."]}